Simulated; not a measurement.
{"formula": "SrCaAl", "space_group": "Cmcm", "property": "orbital make-up of the electronic states", "method": {"name": "r²SCAN, with Löwdin's projections of the states", "program": "our DFT code", "known_error": "In our tests on 61 crystals, our DFT code and VASP agreed within 0.05 eV on a centre and 1 point on a share nine times in ten, but another choice of orbitals often changes a share by 10 to 60% of itself, and typically moves a centre by 0.1 eV, or by 0.3 for an early metal's d and 0.7 for a metal's p."}, "notes": ["Our DFT code projects the states on free atoms' orbitals, made orthogonal by Löwdin's method, and our own script averages over energy, so counts and shares are approximate.", "A shell's centre is the mean energy of the middle 80% of its filled states, over all its element's atoms, and its marks are the means around their 10% and 90% points. Its count includes its share of the bonds, so a formally empty shell has one too.", "Energies are from the Fermi level, and states are counted down to −17 eV. A shell may have gaps between its marks, so its centre is a mean and needn't be a level. Weight in a distant band can pull a mark far out, and the centre too.", "Densities of states are of both spins, and are converged to about 5%, except beside narrow peaks and in dips. Those at the Fermi level are averaged over about 0.1 eV, so beside a steep edge they take in its tail.", "The rest of the states lies in shells that aren't named, such as most elements' outer s, or in no orbital, as between the atoms. Most metals' empty p shells aren't projected on, so their neighbours' counts and shares take in part of that weight.", "The empty d shells of Sr and Ca are projected on for the shares, and not for the counts.", "The d shells of Sr and Ca are wide enough to take in part of the neighbours' states, so their weight at the Fermi level can be too high."], "caution": "The crystal's structure or ground state is in some doubt; see the notes after the results.", "values": {"filled_shells": {"Al 3p": {"electrons_per_atom": 3.0, "centre_eV": -1.57, "lower_mark_eV": -4.4, "upper_mark_eV": -0.3}}, "states_at_the_fermi_level_per_eV_per_atom": 0.69, "mean_states_per_eV_per_atom_in_ranges_from_the_fermi_level": {"−1.5 to 0 eV": 0.72, "−0.3 to 0 eV": 0.78, "0 to 0.3 eV": 0.61, "0 to 1.5 eV": 0.95}, "shares_at_the_fermi_level_percent": {"Al 3p": 33, "Sr 4d": 31, "Ca 3d": 21, "the rest": 15}, "states_at_the_fermi_level_per_eV_per_atom_of_its_element": {"Sr 4d": 0.65, "Ca 3d": 0.43, "Al 3p": 0.69}}, "structure": {"cell": {"a": 4.544, "b": 22.837, "c": 4.412}, "sites": [["Sr", "4c", 0, 0.1853, 0.25], ["Ca", "4c", 0, 0.4318, 0.25], ["Al", "4c", 0, 0.033, 0.25]], "relaxed_in": "r²SCAN", "starting_structure": "a calculated one from the Alexandria database"}, "ground_state": {"method": "r²SCAN", "program": "our DFT code", "energy_above_hull_meV_per_atom": 39, "magnetic_order": "ferromagnetic", "kind_of_order_is_decided_in_this_method": false}, "notes_on_the_results": {"notes": ["Within 1.5 eV of the Fermi level the density of states, per eV and atom and averaged over about 0.1 eV, is highest (1.18) at +0.75 eV. Within 1.5 eV of the Fermi level it is lowest (0.48) at −1.30 eV.", "The remaining notes are on the crystal's structure and ground state.", "The magnetic order is undecided, since no order with opposed spins was tried. DFT often gives a metal weak moments that the real one lacks, so this one's may not be real."]}, "run_times": {"this_property": ["Our DFT code, r²SCAN single point with density of states, 2 runs (6 atoms, 8×8×8 k-mesh, 15×15×15 k-mesh for the density of states, spin-polarised): 81 to 82 s each on 16 vCPUs (AMD EPYC).", "Of these, the runs added for the analysis of the shells (methods run: r²SCAN) used 22 vCPU-minutes.", "Of these, the runs added for the analysis of the Fermi level (methods run: r²SCAN) used 22 vCPU-minutes.", "A calculation may also rest on runs that weren't added for it."]}}